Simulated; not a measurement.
{"formula": "MgZnSeS", "space_group": "R3m", "property": "infrared spectrum", "method": {"name": "r²SCAN, from the harmonic vibrations at Γ and the Born charges", "program": "dft", "known_error": "In our tests of r²SCAN on 200 measured infrared and Raman lines of 41 crystals, half of the frequencies were within 1.6% and nine in ten within 7%, soft ones worst, but no intensity was compared with a measurement."}, "notes": ["By symmetry, the optical modes are 3A1 + 3E, seen in both Raman and infrared spectra.", "Only a few kinds of bond are examined in naming a mode's motion, so it may also stretch others.", "The lines are at their harmonic, transverse frequencies. Stability away from Γ wasn't calculated. Intensities are areas, averaged over directions and for a mole of the formula as it's written. A relative one has the largest as 100. Brackets give the direction of the field that is absorbed. Only the main shares of the kinetic energy are given.", "The remaining notes are on the crystal's structure and ground state.", "The gap in r²SCAN is typically 20 to 30% too narrow, by our tests."], "structure": {"cell": {"a": 4.011, "c": 19.619}, "sites": [["Mg", "3a", 0, 0, 0], ["Zn", "3a", 0, 0, 0.4923], ["Se", "3a", 0, 0, 0.8683], ["S", "3a", 0, 0, 0.3731]], "relaxed_in": "r²SCAN", "starting_structure": "a calculated one from the Alexandria database"}, "values": {"infrared_active_lines": 6, "strongest_line_cm-1": 346, "its_intensity_km_per_mol": 488, "total_intensity_km_per_mol": 1143, "highest_polar_longitudinal_frequency_cm-1": 387, "lines": [{"frequency_cm-1": 73, "symmetry": "E (⊥ c)", "relative_intensity": 0, "raman_active": true, "kinetic_energy": "S 39%, Mg 33%, Zn 15%"}, {"frequency_cm-1": 188, "symmetry": "A1 (∥ c)", "relative_intensity": 7, "raman_active": true, "kinetic_energy": "Zn 50%, Se 47%"}, {"frequency_cm-1": 197, "symmetry": "E (⊥ c)", "relative_intensity": 49, "raman_active": true, "kinetic_energy": "Zn 52%, Se 48%"}, {"frequency_cm-1": 280, "symmetry": "A1 (∥ c)", "relative_intensity": 0, "raman_active": true, "kinetic_energy": "Mg 39%, S 33%, Zn 15%"}, {"frequency_cm-1": 300, "symmetry": "A1 (∥ c)", "relative_intensity": 78, "raman_active": true, "kinetic_energy": "S 49%, Mg 48%"}, {"frequency_cm-1": 346, "symmetry": "E (⊥ c)", "relative_intensity": 100, "raman_active": true, "kinetic_energy": "Mg 55%, S 45%", "motion": "stretches Mg–S"}]}, "ground_state": {"method": "r²SCAN", "program": "dft", "energy_above_hull_meV_per_atom": 26, "magnetic_order": "none"}, "notes_on_the_results": {"notes": ["The Born charges, as means over directions and each element's atoms, are 1.96 for Mg, 1.98 for Zn, −1.97 for Se and −1.97 for S."]}, "run_times": {"this_property": ["r²SCAN DFPT Γ-point phonons, permittivity and Born charges with their ground state (4 atoms, 196 k-points, further k-points of its own for the field's response): 27 s on 4 vCPUs (AMD EPYC)."]}}